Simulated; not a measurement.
{"step": "Ge• + H₂ → Ge–H + H", "site": "a dangling bond on Ge, backed by three Ge", "place": "0.9 Å into the Ge from interface 1, Ge(110) under GeO₂", "stack": "GeO₂ on Ge(110)", "series": ["the step X• + H₂ → X–H + H (X is the site's own atom), at the dangling bonds in a stack of GeO₂ on Ge(110)"], "model": "The clean cell has 202 atoms and is 11.4 × 12.0 Å in the plane. It repeats 16 Å of Ge and 12 Å of amorphous GeO₂, with no vacuum. In the plane the Ge has r²SCAN's lattice constant (a = 5.677 Å). The film is one small, fully bonded network of about 3.7 g/cm³, which stands in for the glass. The channel's atoms with one, two and three bonds to O number 10, 0 and 1 at interface 1, and 10, 0 and 1 at interface 2. The cell is one of 48 networks that were annealed by switching bonds under a model of springs, with four H atoms on chosen sorts of site. The learned potential PET-MAD relaxed the lowest, and r²SCAN chose among eight for a low energy, a clean gap, a small field in the channel and a usual density. The cell was aged until 47 anneals and pushes with PET-MAD proposed nothing that r²SCAN put 0.01 eV lower. r²SCAN then relaxed its atoms and its period. A real interface has many local structures, and this is only one.", "method": "Plane-wave PAW DFT in our DFT code, with waves that fade out about a cutoff of 510 eV and end at 561, the one k-point (¼, ¼, ¼) and 0.01 eV of Gaussian smearing. A model of springs sketched routes for this step, with its possible partners and the sides from which they meet. A learned potential followed those, and proposed 2 routes. The meta-GGA r²SCAN took a single point at each one's top, and relaxed the ends of each, with all atoms free in a fixed lattice. It ran a climbing-image nudged elastic band of five inner images on 1 of them. The screened hybrid HSE06 then relaxed that route's ends and band again. The values in the double range-separated hybrid HISS and the long-range corrected hybrid LC-ωPBE are single points on HSE06's structures. The values in r²SCAN+rVV10 and the GGA RPBE are single points on r²SCAN's structures. The periodic images of each stage's fitted dipole are removed by this study's own model of layered dielectrics. Every functional's start, top and end were solved with a search for lower electronic states. This is one step at one site of one model, and another mechanism can be lower. The energies have no vibrations, tunnelling or temperature.", "known_errors": "Against 10 measured activation energies of H₂'s reaction with dangling bonds and of the H's loss, with zero-point terms, HSE06 was 0.35 eV off on average (16% of their size). That missed our marks, but beat predicting no change between like cases. The others' mean misses were: HISS 0.36 eV (17%), r²SCAN 0.39 eV (18%). At the Si and Ge of a channel, its barriers counted from H₂ in the gas were on average 0.33 eV too low (21%), and its energies to free an H atom 0.48 eV too high (18%). Some of the measured barriers count from H₂ dissolved in the oxide, which could move that first error by 0.1 eV (6%) either way. Those are all in Si, SiGe, SiC or SiO₂, and no other material's, passivant's or step's energy was checked. In 162 cases drawn at random, a wider search from another seed found a top over 0.1 eV lower in r²SCAN for 11, by up to 1.05 eV (65% of its barrier). In 124 cases, VASP's r²SCAN barrier on the same structures differed by 0.01 eV on average (0.9%). A site alone was relaxed once from the clean stack's structure, with no search for lower forms. ", "notes": ["In HSE06 and r²SCAN the H that is given off ends bonded to Ge96, and not as a free atom.", "In HSE06 and r²SCAN an atom over 5 Å away moves by over 0.4 Å between the ends, so the energies may include a change in the stack itself."], "conventions": "The reaction energy is the end's less the start's. Each is this route's own local minimum, with the reactants or the products side by side, and their lowest form can lie well under it. Atoms keep their numbers in the clean stack, but for added ones and the site's own H, which follow those, and z runs across the layers. Each near atom is given in one periodic image, so a bond may cross the cell's edge. An IAO charge is an atom's charge in our DFT code's intrinsic atomic orbitals.", "bonds_in_HSE06": {"broken": ["Ge76–Ge96", "H203–H204"], "formed": ["Ge94–H203", "Ge96–H204"]}, "barrier_eV": {"HSE06": 0.93, "HISS": 1.17, "LC-ωPBE": 1.41, "r²SCAN": 0.78, "r²SCAN+rVV10": 0.77, "RPBE": 0.72}, "reverse_barrier_eV": {"HSE06": 0.79, "HISS": 1.09, "LC-ωPBE": 1.54, "r²SCAN": 0.66, "r²SCAN+rVV10": 0.64, "RPBE": 0.37}, "reaction_energy_eV": {"HSE06": 0.14, "HISS": 0.07, "LC-ωPBE": -0.12, "r²SCAN": 0.12, "r²SCAN+rVV10": 0.12, "RPBE": 0.35}, "eV over the neutral dangling bond alone and H₂ in the gas": {"start": {"HSE06": 0.1, "HISS": 0.06, "LC-ωPBE": 0.09, "r²SCAN": 0.05, "r²SCAN+rVV10": -0.05, "RPBE": 0.31}, "top": {"HSE06": 1.04, "HISS": 1.23, "LC-ωPBE": 1.5, "r²SCAN": 0.83, "r²SCAN+rVV10": 0.72, "RPBE": 1.03}, "end": {"HSE06": 0.24, "HISS": 0.14, "LC-ωPBE": -0.04, "r²SCAN": 0.17, "r²SCAN+rVV10": 0.07, "RPBE": 0.66}}, "eV over the neutral passivated site alone and a free H atom": {"start": {"HSE06": -1.33, "HISS": -1.27, "LC-ωPBE": -1.1, "r²SCAN": -1.5, "r²SCAN+rVV10": -1.56, "RPBE": -1.42}, "top": {"HSE06": -0.4, "HISS": -0.1, "LC-ωPBE": 0.31, "r²SCAN": -0.72, "r²SCAN+rVV10": -0.79, "RPBE": -0.7}, "end": {"HSE06": -1.19, "HISS": -1.2, "LC-ωPBE": -1.23, "r²SCAN": -1.37, "r²SCAN+rVV10": -1.44, "RPBE": -1.07}}, "reaction_energy_between_the_separated_parts_eV": {"HSE06": 1.43, "HISS": 1.33, "LC-ωPBE": 1.19, "r²SCAN": 1.54, "r²SCAN+rVV10": 1.51, "RPBE": 1.73}, "agreement_of_the_functionals": {"spread_of_the_barrier": "0.69 eV, or 74% of HSE06's barrier", "all_give_the_reaction_energy_one_sign": false}, "paths": {"HSE06": {"distance_along_it_angstrom": [0.0, 1.48, 2.9, 4.12, 4.8, 6.04, 7.56], "uncorrected_energy_eV": [0.0, 0.15, 0.23, 0.27, 0.29, 0.93, 0.14], "lengths_angstrom": {"Ge76–Ge96": [2.56, 2.57, 2.58, 2.59, 2.59, 2.76, 3.27], "Ge94–H203": [3.01, 2.75, 2.61, 2.37, 2.35, 1.74, 1.53], "Ge96–H204": [5.89, 4.49, 3.61, 2.9, 2.62, 1.81, 1.54], "H203–H204": [0.74, 0.74, 0.75, 0.75, 0.75, 1.06, 2.8]}}, "r²SCAN": {"distance_along_it_angstrom": [0.0, 1.31, 2.41, 3.49, 4.74, 5.92, 7.44], "uncorrected_energy_eV": [0.0, 0.12, 0.22, 0.25, 0.28, 0.78, 0.12], "lengths_angstrom": {"Ge76–Ge96": [2.57, 2.58, 2.59, 2.6, 2.6, 2.77, 3.29], "Ge94–H203": [3.03, 2.75, 2.6, 2.43, 2.32, 1.74, 1.53], "Ge96–H204": [5.9, 4.8, 3.92, 3.21, 2.61, 1.79, 1.54], "H203–H204": [0.74, 0.74, 0.74, 0.75, 0.75, 1.06, 2.79]}}}, "hydrogen's_vibrations_in_r²SCAN": {"moving_atoms_with_all_others_held": ["H203", "H204"], "harmonic_modes_per_cm": {"start": [179, 237, 278, 323, 388, 4389], "top": ["851i", 463, 704, 908, 992, 1314], "end": [512, 550, 564, 641, 2009, 2086], "H₂ in the gas": [4437]}, "zero_point_energy_to_add_eV": {"barrier": {"H": -0.088, "D": -0.062}, "top_over_H₂_in_the_gas": {"H": 0.0, "D": 0.0}, "reverse_barrier": {"H": -0.123, "D": -0.087}, "reaction_energy": {"H": 0.035, "D": 0.025}}}, "rates": {"about": "Estimates as (kT/h) exp(−barrier/kT), with any zero-point term above, and with no entropy or tunnelling. They are for atoms that already lie as at that end, so the supply of a reactant isn't in them. A barrier under 0.15 eV has none, nor has a path with no top between its ends, or an end that is held or that lies over a dip. The isotope ratio is from the harmonic partition functions of the modes above. An error of 0.1 eV is a factor of 18 at 125 °C, and of 6 at 400 °C.", "forward at 125 °C": {"log10_per_second": {"HSE06": 2.3, "HISS": -0.8, "LC-ωPBE": -3.8, "r²SCAN": 4.2, "r²SCAN+rVV10": 4.3, "RPBE": 4.9}, "spread_in_decades": 8.7, "rate_over_that_with_D_for_every_moving_H": 4.2}, "forward at 400 °C": {"log10_per_second": {"HSE06": 6.8, "HISS": 5.0, "LC-ωPBE": 3.2, "r²SCAN": 8.0, "r²SCAN+rVV10": 8.0, "RPBE": 8.4}, "spread_in_decades": 5.2, "rate_over_that_with_D_for_every_moving_H": 2.8}, "reverse at 125 °C": {"log10_per_second": {"HSE06": 4.5, "HISS": 0.7, "LC-ωPBE": -5.0, "r²SCAN": 6.1, "r²SCAN+rVV10": 6.4, "RPBE": 9.8}, "spread_in_decades": 14.8, "rate_over_that_with_D_for_every_moving_H": 3.2}, "reverse at 400 °C": {"log10_per_second": {"HSE06": 8.2, "HISS": 5.9, "LC-ωPBE": 2.5, "r²SCAN": 9.1, "r²SCAN+rVV10": 9.3, "RPBE": 11.3}, "spread_in_decades": 8.8, "rate_over_that_with_D_for_every_moving_H": 2.1}}, "electrons_in_HSE06": {"gap of Ge, eV": 0.67, "start": {"iao_charges": {"H203": 0.0, "H204": 0.0, "Ge94": 0.02}, "hirshfeld_spins": {"Ge94": 0.51}, "localised orbitals over the valence edge of Ge": [{"eV": 0.66, "spin": "down", "filling": 0.0, "largest_shares": {"Ge94": 0.35, "Ge95": 0.06, "Ge84": 0.06}}]}, "top": {"iao_charges": {"H203": 0.01, "H204": -0.03, "Ge94": 0.04}, "hirshfeld_spins": {"Ge76": 0.18, "Ge94": 0.13, "H204": 0.07, "Ge96": 0.05}, "localised orbitals over the valence edge of Ge": [{"eV": 0.18, "spin": "down", "filling": 0.0, "largest_shares": {"Ge76": 0.15, "H204": 0.09, "Ge94": 0.08, "Ge68": 0.05}}]}, "end": {"iao_charges": {"H203": -0.01, "H204": -0.07, "Ge94": 0.04}, "hirshfeld_spins": {"Ge76": 0.44, "Ge68": 0.07}, "localised orbitals over the valence edge of Ge": [{"eV": 0.6, "spin": "down", "filling": 0.0, "largest_shares": {"Ge76": 0.32, "Ge68": 0.06, "H204": 0.06}}]}}, "ends_in_HSE06": {"start": [{"atom": "H203", "bonds_angstrom": {"H204": 0.744}}, {"atom": "H204", "bonds_angstrom": {"H203": 0.744}}, {"atom": "Ge94", "bonds_angstrom": {"Ge91": 2.427, "Ge84": 2.443, "Ge95": 2.449}, "bond_angles_degrees": [106.7, 108.3, 108.6]}], "end": [{"atom": "H203", "bonds_angstrom": {"Ge94": 1.53}}, {"atom": "H204", "bonds_angstrom": {"Ge96": 1.542}}, {"atom": "Ge94", "bonds_angstrom": {"H203": 1.53, "Ge95": 2.431, "Ge91": 2.432, "Ge84": 2.442}, "bond_angles_degrees": [107.6, 107.9, 109.2, 110.4, 110.8, 110.9]}]}, "near_atoms_in_HSE06_angstrom": {"start": {"H204": [3.24, 0.2, 2.3], "H203": [2.61, 0.6, 2.34], "Ge96": [-1.92, -0.79, -0.34], "O200": [-1.3, -0.86, 1.33], "Ge94": [2.45, 1.01, -0.64], "Ge76": [-0.45, -0.9, -2.44], "H102": [-1.09, 2.38, 1.68], "Ge84": [1.07, 1.03, -2.65], "O192": [1.64, -2.72, 0.97], "Ge93": [-3.08, 1.32, -0.69], "O199": [-0.39, 3.31, 0.53], "O139": [0.28, 0.22, 3.34], "Ge90": [2.46, -2.98, -0.6], "Ge81": [0.94, -2.94, -2.55], "Ge95": [3.87, -0.99, -0.69], "O157": [1.8, 3.0, 2.2], "Ge87": [-3.28, -2.82, -0.57], "Ge124": [1.69, -3.26, 2.62], "Ge103": [1.03, 4.19, 1.13], "O195": [2.03, -1.96, 3.75], "Ge105": [0.82, -0.95, 4.5], "Ge91": [3.87, 2.97, -0.74], "O162": [4.8, -0.98, 0.82], "O177": [-4.51, -0.53, 2.56], "O158": [4.73, 2.94, 0.81], "Ge112": [2.98, 3.71, 3.29], "Ge118": [-5.37, -1.8, 1.76], "O143": [4.07, 2.49, 3.88], "O150": [5.23, -2.76, 3.01]}, "top, those over 0.1 Å from the start": {"H204": [0.0, 0.0, 0.0], "H203": [0.93, 0.49, 0.14], "Ge96": [-1.66, -0.7, -0.12], "O200": [-1.66, -1.0, 1.67], "Ge94": [2.38, 0.94, -0.7], "Ge76": [-0.42, -0.93, -2.57], "Ge84": [1.08, 1.0, -2.75], "O139": [0.2, 0.28, 3.39], "Ge87": [-3.14, -2.7, -0.53], "O195": [2.02, -1.88, 3.69], "O162": [4.72, -0.91, 0.89], "O177": [-4.59, -0.39, 2.66], "Ge118": [-5.36, -1.67, 1.79]}, "end, those over 0.1 Å from the start": {"H204": [-0.39, -0.86, -0.27], "H203": [1.56, 0.99, 0.53], "Ge96": [-1.87, -0.85, 0.14], "O200": [-1.83, -1.02, 1.91], "Ge76": [-0.39, -0.92, -2.78], "H102": [-1.09, 2.34, 1.78], "Ge93": [-2.98, 1.23, -0.6], "O139": [0.14, 0.33, 3.47], "O195": [1.99, -1.83, 3.68], "O162": [4.7, -0.92, 0.91], "O177": [-4.61, -0.41, 2.68], "Ge118": [-5.4, -1.7, 1.81], "O143": [3.98, 2.55, 3.9]}}, "run_times": ["r²SCAN relaxation in our DFT code (202 atoms): 109 s on 16 vCPUs (AMD EPYC).", "r²SCAN single point with a search for lower states in our DFT code, 5 runs (201 to 203 atoms): 102 to 236 s each on 32 vCPUs (AMD EPYC, Intel Xeon).", "sketches of the reaction's routes from a model of springs: 5 s on 2 vCPUs (AMD EPYC).", "searches for saddles and their ends with a learned potential, and not DFT (203 atoms): 33 s on one shared H100.", "r²SCAN single point in our DFT code, 2 runs (203 atoms): 169 to 173 s each on 16 vCPUs (Intel Xeon, Intel Xeon 6975P-C).", "r²SCAN relaxation of a reaction's end in our DFT code, 5 runs (201 to 203 atoms): 288 to 2,720 s each on 16 vCPUs (AMD EPYC, AMD EPYC 9755, Intel Xeon).", "r²SCAN elastic band in our DFT code (203 atoms): 2,440 s on 32 vCPUs (AMD EPYC).", "HSE06 relaxation in our DFT code (202 atoms): 318 s on 32 vCPUs (AMD EPYC).", "HSE06 single point with a search for lower states in our DFT code (202 atoms): 50 s on one H200.", "HSE06 relaxation of a reaction's end in our DFT code, 2 runs (203 atoms): 699 to 731 s each on 32 vCPUs (AMD EPYC, Intel Xeon).", "HSE06 elastic band in our DFT code (203 atoms): 307 s on one H100.", "HSE06 single point with a search for lower states in our DFT code, 4 runs (201 to 203 atoms): 46 to 52 s each on one H100.", "HSE06 relaxation of a reaction's end in our DFT code (201 atoms): 44 s on one H100.", "HISS single point with a search for lower states in our DFT code, 4 runs (201 to 203 atoms): 61 to 81 s each on one H100.", "HISS single point with a search for lower states in our DFT code (202 atoms): 68 s on one H200.", "RPBE single point with a search for lower states in our DFT code, 5 runs (201 to 203 atoms): 99 to 272 s each on 32 vCPUs (AMD EPYC, Intel Xeon).", "r²SCAN+rVV10 single point with a search for lower states in our DFT code, 5 runs (201 to 203 atoms): 132 to 629 s each on 32 vCPUs (AMD EPYC, Intel Xeon).", "LC-ωPBE single point with a search for lower states in our DFT code, 5 runs (201 to 203 atoms): 92 to 113 s each on one H100.", "r²SCAN displacements of hydrogen in our DFT code, 3 runs (203 atoms): 1,136 to 2,424 s each on 16 vCPUs (AMD EPYC, Intel Xeon)."]}